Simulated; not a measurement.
{"formula": "CaCo4P2", "space_group": "P4_2/mnm", "property": "magnetocrystalline anisotropy and orbital moments", "method": {"name": "r²SCAN with spin–orbit coupling, in the projected form, by second variation, summed by tetrahedra, without the spins' canting", "program": "dft", "known_error": "On 20 ferromagnetic metals in our tests, given their measured structures and orders, it had the measured easy direction for 16 and the anisotropy constant within a factor of two for 10, but another order can reverse its sign. r²SCAN has no unique form for spins that can tilt. On 60 random magnets with small cells, in the DFT code but with smearing, older PAW data and coarser k-meshes, the spin–orbit part in its multicollinear form, which we trust less, differed from the projected form's by a median of 21%, and had the other sign for 6."}, "notes": ["The anisotropy is for 0 K, and includes the dipolar energy. We haven't tested the orbital moments against measurements.", "The remaining notes are on the crystal's structure and ground state.", "r²SCAN puts the magnetic metals Cr, Fe and Co too low in energy beside many of their compounds, so one that has been made can seem unstable, most of all where that element is among its competing phases.", "r²SCAN can give a metal moments that are too large, or that the real one lacks, and can choose the wrong order."], "caution": "The crystal's structure or ground state is in some doubt; see the notes after the results.", "structure": {"cell": {"a": 7.038, "c": 3.574}, "sites": [["Ca", "2a", 0, 0, 0], ["Co", "8i", 0.1584, 0.5795, 0], ["P", "4f", 0.2759, 0.2759, 0]], "relaxed_in": "r²SCAN", "starting_structure": "a calculated one from the Alexandria database"}, "values": {"anisotropy_constant_MJ_per_m3": 1.81, "anisotropy_energy_meV_per_magnetic_atom": 0.25, "easy_axis": "c", "direction_is_clear_of_the_k_point_error": true, "orbital_moments_μB": {"spins along c": {"Co": 0.074}, "spins along a": {"Co": 0.053}}}, "ground_state": {"method": "r²SCAN", "program": "dft", "energy_above_hull_meV_per_atom": 94, "magnetic_order": "antiferromagnetic", "kind_of_order_is_decided_in_this_method": false}, "notes_on_the_results": {"notes": ["In the calculated order, spins are parallel out to 2.51 Å, and opposed in all of the Co–Co pairs at 2.61 Å and in none at 3.57 Å. The real crystal's pattern can be another.", "Spin–orbit coupling is added to the collinear state by second variation. In r²SCAN the spin moments within atomic spheres are Co ±1.25 μB.", "The easy axis is c. Spins at right angles to it, along a, cost 0.250 meV per magnetic atom more, so K = 1.81 MJ/m³, to within about 0.09 from the k-points and how they are summed.", "In meV per magnetic atom, the energy along a less that along c is made of +0.209 from spin–orbit coupling in second variation with smearing, +0.026 from removing the smearing and +0.015 from the dipolar fields between the atoms (without a sample's shape). Half the change in each element's spin–orbit energy is Ca +0.000, Co +0.210, P −0.007. That splits what two elements cause together equally between them, and would add up to the first part if second order were exact.", "Orbital moments are means over a site's atoms, projected on orthogonalised (Löwdin) atomic orbitals, in second variation, and positive where parallel to the atom's spin.", "The dipolar part is summed over the spin density of the run without spin–orbit coupling. It leaves out each atom's field on itself, taking an atom to be all the points that lie nearest to it. With touching spheres as the atoms, it would be +0.014 meV per magnetic atom, in place of +0.015.", "In its projected form, r²SCAN sees the spin density only along the direction that is being tested, so a tilt of the spins away from that direction has no exchange field. Symmetry lets the spins cant when they lie along some of these directions. The projected form leaves out the energy of that canting, which can exceed the whole anisotropy, and reverse its sign.", "The finest k-mesh has 1,728 points. The directions' energies are summed on it by tetrahedra, which have no smearing but converge more slowly with the k-mesh. The density, the spin and orbital moments and the elements' shares have a Gaussian smearing of 0.1 eV. The PAW data and the cutoff, of 561 eV, are the defaults of the DFT code.", "The remaining notes are on the crystal's structure and ground state.", "The magnetic order is undecided, since the lowest states are too close to rank with confidence."]}, "run_times": {"this_property": ["r²SCAN single point (14 atoms, 216 k-points, spin-polarised): 48 s on 4 vCPUs (Intel Xeon).", "NumPy and SciPy, dipolar sum over the spin density: 9 s on 4 vCPUs (Intel Xeon).", "r²SCAN single point with force-theorem magnetic anisotropy, continued from the converged state (14 atoms, 216 k-points, 1,728-point k-mesh for the non-self-consistent bands, spin-polarised): 7.3 min on 4 vCPUs (Intel Xeon).", "Together these used 33 vCPU-minutes."]}}